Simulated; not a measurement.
{"formula": "Zr6C3N2", "space_group": "C2/m", "property": "surface energy and work function", "of": {"face": "(0 0 1)", "terminations": ["2 N, with 3 Zr at 1.38 Å beneath it as cut", "3 Zr, with 3 C at 1.31 Å beneath it as cut"]}, "method": {"name": "r²SCAN on a slab", "program": "dft", "known_error": "In our r²SCAN tests, work functions were 0.2 eV too low on average and up to 0.7 (37 faces of 16 crystals), and five elements' mean surface energies within 21% of measurement; compounds' are untested."}, "notes": ["The surface stress is rough: in our test on one face of a metal, it went from 0.8 to 1.9 N/m with the mesh and the thickness.", "The cut breaks 31.7 Zr–Zr (3.22 to 3.42 Å) and 21.1 Zr–N (2.31 to 2.34 Å) bonds per nm², for the two new faces together.", "The slab's two sides differ, so its energy and stress are their means, and any pair of numbers is in the order of the terminations.", "The slab is bare and stoichiometric. A learned potential (PET-OMat) chose its cut and starting positions, from which r²SCAN relaxed it, with its middle held. A reconstruction may have been missed, and no other thickness was tried."], "values": {"mean_surface_energy_J_per_m2": 2.63, "work_function_eV": [5.28, 4.52], "mean_tensile_surface_stress_averaged_over_directions_N_per_m": -0.9, "outer_atoms_move_out_from_slab_middle_A": [{"N": -0.33}, {"Zr": -0.06}]}, "structure": {"cell": {"a": 5.738, "b": 9.908, "c": 5.7, "beta": 109.64}, "sites": [["Zr", "4i", 0.2384, 0, 0.7628], ["Zr", "8j", 0.24, 0.1748, 0.2466], ["C", "2a", 0, 0, 0], ["C", "4g", 0, 0.3325, 0], ["N", "4h", 0, 0.167, 0.5]], "relaxed_in": "r²SCAN", "starting_structure": "a guess, made by putting other elements into another crystal's structure, and relaxing or resizing it with learned potentials", "slab": {"atoms": 22, "thickness_A": 10.7, "surface_cell": {"a": 5.72, "b": 5.72, "gamma": 119.8}}}, "ground_state": {"method": "r²SCAN", "program": "dft", "energy_above_hull_meV_per_atom": 0, "magnetic_order": "none"}, "notes_on_the_results": {"notes": ["Another cut of this face gives 2.4 J/m²."]}, "run_times": {"this_property": ["The learned potential PET-OMat, first guess at the structure, which DFT may not use (11 atoms): 18 s on 4 vCPUs (AMD EPYC).", "The learned potential PET-OMat, screening and relaxations of candidate slabs, 3 runs (at most 112 atoms): from 32 s (1 face) to 4.0 min (17 faces) on 16 vCPUs, summing to 5.2 min.", "r²SCAN relaxation in a fixed cell, 4 runs (cell with vacuum): from 17 s (22 atoms, 49 k-points, 4 steps) to 53 s (55 atoms, 24 k-points, 5 steps) on 16 vCPUs (AMD EPYC), summing to 2.3 min.", "r²SCAN single point, 7 runs: from 16 s (11 atoms, 1,300 k-points) to 67 s (55 atoms, 48 k-points, cell with vacuum) on 16 vCPUs (AMD EPYC), summing to 4.8 min.", "Together these used 3.3 vCPU-hours.", "These runs were for 4 cuts of its faces together."]}}